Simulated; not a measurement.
{"formula": "YAlSe3", "space_group": "Ama2", "property": "band gap", "method": {"name": "HSE06, without phonons or spin–orbit coupling, but for the values that name the coupling", "program": "dft", "known_error": "In our tests on 150 semiconductors to which it gave 1 to 4 eV, HSE06 missed the measured gap by 0.3 eV on average, and was up to about 1 eV too narrow in ionic ones."}, "notes": ["The change that spin–orbit coupling makes to the gap is from HSE06 made self-consistent with it.", "In our tests on 16 gaps under 4 eV, HSE06 with the coupling was 0.2 eV narrower than measured on average, and it can be 1 eV narrower in an ionic crystal."], "caution": "The crystal's structure or ground state is in some doubt; see the notes after the results.", "values": {"band_gap_eV": 2.72, "gap_type": "direct", "valence_top_at": "Γ", "conduction_bottom_at": "Γ", "least_direct_gap_eV": 2.72, "band_gap_with_spin_orbit_eV": 2.61, "least_direct_gap_with_spin_orbit_eV": 2.61}, "structure": {"cell": {"a": 4.005, "b": 21.856, "c": 6.589}, "sites": [["Y", "4b", 0.25, 0.1692, 0], ["Al", "4b", 0.25, 0.3805, 0.0677], ["Se", "4b", 0.25, 0.0718, 0.7078], ["Se", "4b", 0.25, 0.2807, 0.2311], ["Se", "4b", 0.25, 0.3914, 0.7138]], "relaxed_in": "r²SCAN+rVV10", "starting_structure": "a calculated one from the Alexandria database"}, "ground_state": {"method": "r²SCAN+rVV10", "program": "dft", "energy_above_hull_meV_per_atom": 35, "band_gap_eV": 2.27, "magnetic_order": "none"}, "notes_on_the_results": {"notes": ["The remaining notes are on the crystal's structure and ground state.", "Another structure of this formula, one from Alexandria in space group Pm, lies 10 meV per atom below the crystal."]}, "run_times": {"this_property": ["HSE06 single point with band energies, 2 runs (10 atoms): 14 s (18 k-points, bands at 4 k-points) and 20 s (36 k-points, bands at 2 k-points) on 16 vCPUs (AMD EPYC).", "r²SCAN+SOC single point with band energies (10 atoms, 18 k-points, with a search for the band edges over many further k-points): 12 s on 16 vCPUs (AMD EPYC).", "HSE06+SOC single point (10 atoms, 18 k-points): 67 s on 16 vCPUs (AMD EPYC).", "r²SCAN single point, 2 runs (10 atoms): 9 s (36 k-points) and 20 s (144 k-points) on 4 vCPUs (AMD EPYC).", "r²SCAN single point with band energies, 2 runs (10 atoms, 36 k-points): 10 s (bands at 9 k-points) and 25 s (bands at 61 k-points) on 4 vCPUs (AMD EPYC).", "Together these used 34 vCPU-minutes."]}}